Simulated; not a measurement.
{"formula": "HfRhIn", "space_group": "P-62m", "property": "magnetic moments under pressure", "method": {"name": "r²SCAN, from cells of slightly less and more volume with the shape and atoms relaxed, at 0 K", "program": "dft", "known_error": "In our tests of r²SCAN on three strongly magnetic metals, the net moment's fall with pressure was within 12% of the measured one in two of them, but three times too small in YFe₂, and in 29 crystals whose d ln m/d ln V was 1 or more, another meta-GGA found no magnetic order in half, and typically differed by a factor of two in the rest."}, "notes": ["The values leave out spin–orbit coupling."], "caution": "The crystal's structure or ground state is in some doubt; see the notes after the results.", "values": {"log_moment_slope_with_log_volume": null, "hydrostatic_bulk_modulus_GPa": 150}, "structure": {"cell": {"a": 7.636, "c": 3.28}, "sites": [["Hf", "3f", 0.3903, 0, 0], ["Rh", "1a", 0, 0, 0], ["Rh", "2d", "1/3", "2/3", 0.5], ["In", "3g", 0.7218, 0, 0.5]], "relaxed_in": "r²SCAN", "starting_structure": "a guess, made by putting other elements into a known structure and scaling its cell"}, "ground_state": {"method": "r²SCAN", "program": "dft", "energy_above_hull_meV_per_atom": 46, "magnetic_order": "ferromagnetic", "kind_of_order_is_decided_in_this_method": false}, "notes_on_the_results": {"notes": ["With 2% less and more volume (steps of 0.02 in ln V), and the shape and atoms relaxed, in the same magnetic order, the pressure changes by +3.16 and −2.84 GPa, which is a bulk modulus of 150 GPa. Each 1% of volume changes a by 0.22% and c by 0.57%.", "The moments are too weak for a slope, at 0.041 μB per atom. From the squeezed cell to the stretched one, the integral of the spin density's size is 0.042, 0.041 and 0.030 μB per atom.", "The remaining notes are on the crystal's structure and ground state.", "The crystal's relaxation moved far from the starting structure.", "The magnetic order is undecided, since the lowest states are too close to rank with confidence. DFT often gives a metal weak moments that the real one lacks, so this one's may not be real."]}, "run_times": {"this_property": ["r²SCAN relaxation in a fixed cell, 8 runs (9 atoms, 735 k-points, spin-polarised): from 30 s (1 step) to 1.7 min (4 steps) on 16 vCPUs (Intel Xeon), summing to 7.5 min."]}}